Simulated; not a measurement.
{"title": "BCl₃(g) → BCl₂* + Cl*, at neighbouring atoms of two dimers in one row (bare Ge and bare Ge) on otherwise H-covered Si(001)-2×1", "sort": "dissociative adsorption", "process": "epitaxy on Si from the vapour, or its doping, pretreatment or contamination", "equation": "BCl₃(g) → BCl₂* + Cl*", "surface": "H-covered Si(001)-2×1: rows of dimers, eight to a cell. Each dangling bond bears H, except at the reacting site. The site is neighbouring atoms of two dimers in one row (Ge and Ge), which are bare. What it costs to uncover a site isn't counted. In the equation, * marks a group on the surface.", "molecules": ["boron trichloride"], "series": [{"series": "dissociative adsorption, as the reaction changes (crystal: Si; face: (001)-2×1; cover of the other sites: H; at neighbouring atoms of two dimers in one row (bare Ge and bare Ge))", "what_changes": "the reaction", "here": "BCl₃(g) → BCl₂* + Cl*"}, {"series": "dissociative adsorption, as the site's atoms change (reaction: BCl₃(g) → BCl₂* + Cl*; crystal: Si; face: (001)-2×1; cover of the other sites: H; site: neighbouring atoms of two dimers in one row)", "what_changes": "the site's atoms", "here": "at neighbouring atoms of two dimers in one row (bare Ge and bare Ge)"}, {"series": "dissociative adsorption, as the site changes (reaction: BCl₃(g) → BCl₂* + Cl*; crystal: Si; face: (001)-2×1; cover of the other sites: H; site's atoms: Ge and Ge)", "what_changes": "the site", "here": "at neighbouring atoms of two dimers in one row (bare Ge and bare Ge)"}], "method": {"slab": "The slab has 7 atomic layers, and was built at the bulk's r²SCAN+rVV10 lattice constants. Its lowest two layers are held, as is the underside's ending of H. The top's reconstruction and cover were chosen, and weren't tested against others. For this record DFT relaxed all but the 64 held atoms of the slab's 158 (Ge₂Si₁₁₀H₄₆), in a periodic cell of 15.37 by 15.37 Å at 90° (2.36 nm²) that is 27.5 Å high.", "dft": "Plane-wave PAW DFT in our DFT code, with a cutoff of 510 eV (around which the plane waves fade out), the single k-point (0.25, 0.25), Gaussian smearing of 0.02 eV and a dipole correction. Each gas is one molecule in a box, at the same cutoff. Structures were converged on r²SCAN+rVV10's own forces, to 0.03 eV/Å unless a doubt says otherwise, by our optimiser, in which a learned potential only chooses the next point. Each energy is then a single point with a search for lower electronic states, magnetic ones included. The values in HSE06-D3(BJ), rev-vdW-DF2 and RPBE are such single points on r²SCAN+rVV10's structures, and not those methods' own minima or saddles. RPBE has no dispersion term, so can put a state that dispersion binds, as it does a large adsorbed molecule, far too high.", "search": "Paths were searched with the potential PET-MAD (PET-MAD-S 1.6, learned from r²SCAN without spin), with D3(BJ) added. From 2 choices of reacting atoms it relaxed 80 poses with the bonds half made, tried to climb from 4 of them to saddles, and drove the bonds from 10 other starts, and found 10 paths, repeats included. DFT puts this surface lowest with opposed spins on its two bare atoms, but the potential knows no spin and searched on the closed shell's structure, so a radical's route could have been missed. One of the lowest paths was then tried in DFT. A lower path, or another reaction altogether, may exist. Any barrier between the gas and the path's start wasn't searched for in DFT.", "zero_point_terms": "They are harmonic, from the vibrations of 13 atoms at and around the reacting bonds, with all the others held. Each is for r²SCAN+rVV10's own states, and needn't suit a method whose value is between others."}, "known_errors": ["This sort of step missed our check against measurements. Against 3 measured activation energies of hydrides' and HCl's sticking on Si(001) and Ge(001), with zero-point terms added and the lowest of our mechanisms for each, r²SCAN+rVV10 was off by 0.33 eV on average (98% of their mean size), and too low in each. On the same structures the error was 0.26 eV (77%) in HSE06-D3(BJ), 0.21 eV (62%) in rev-vdW-DF2, 0.19 eV (57%) in RPBE. An apparent activation energy of sticking is only a rough measure of the saddle's energy from the gas.", "In 94 random steps of this kind, a second search with two to four times the tries found a path more than 0.1 eV lower, or one with no barrier, in 6, where barriers averaged 1.0 eV. Six slower ones hadn't ended, and neither search can find a mechanism that wasn't among its routes.", "On our structures, mostly of non-metals, VASP's single points repeated 133 of r²SCAN+rVV10's barriers to 0.008 eV on average (1% of their mean size), and 159 reaction energies to 0.012 eV (1%). A finer k-mesh moved such values by under 0.01 eV on average (under 1%), and by 0.17 eV at most.", "Energies are electronic ones, extrapolated to no smearing, with no zero-point, thermal or entropy terms and no spin–orbit coupling. They hold for this slab and coverage, and the slab's size wasn't varied for this case."], "reacting_bonds": {"site_and_mechanism": "BCl₂ goes to a surface Ge atom and Cl to the other", "bonds_to_form": ["B159–Ge15", "Cl160–Ge11"], "bonds_to_break": ["B159–Cl160"]}, "outcome": "No barrier was found along this path. DFT followed it downhill to the reacted state. It starts 0.18 eV below the reactants apart, with the gas's nearest atom 3.4 Å from one of the surface's.", "values": [{"quantity": "barrier from the path's start to its end", "definition": "No saddle was found, in r²SCAN+rVV10. The other methods didn't test that.", "eV": {"r²SCAN+rVV10": 0.0}}, {"quantity": "reaction energy", "definition": "The energy of the path's end less that of the reactants apart. It's negative where the step releases energy. The product is the minimum in which this path ends, and may not be the lowest.", "eV": {"r²SCAN+rVV10": -1.82, "HSE06-D3(BJ)": -1.99, "rev-vdW-DF2": -1.72, "RPBE": -1.08}, "agreement": "The slab's 3 methods with dispersion agree on the sign, and span 0.27 eV, or 15% of r²SCAN+rVV10's value. RPBE, without dispersion, has the same sign as r²SCAN+rVV10.", "zero_point_term_to_add_eV": {"r²SCAN+rVV10": 0.02}}], "states": {"about": "All of these are r²SCAN+rVV10's, unless a key names another method. An atom's number is its place in the cell, and a bonded neighbour is any atom within about 1.3 times the sum of the covalent radii, which at a saddle can be a mere contact. Energies count from the surface before the step, with any arriving gas far away. Stiff vibrations are the harmonic ones above 1300 cm⁻¹, of the atoms around the reacting bonds alone. Bader's charges are left out where their basins were doubtful, and on a slab with covalent bonds between like atoms, where their signs can mislead. Löwdin's are on another scale, and are too positive by the electrons that their orbitals miss, as their mean shows. Atoms' moments are Hirshfeld's. A slab's gap and edges are those of the whole thin slab at its k-points, surface states and underside included, so they aren't the material's own. Those points omit Γ, so they can overstate even the slab's gap, and serve only to compare states. Where a molecule has no bound empty level, its LUMO is a state of its box. The dipole is the whole cell's, and is positive where its positive end is on top.", "in_order": [{"state": "the surface before the step", "is": "a minimum", "stiff_vibrations_per_cm": [2158, 2161], "bonded_neighbours_Å": {"Ge11": "Si27 2.38, Si23 2.39, Si12 2.46", "Ge15": "Si27 2.38, Si31 2.39, Si16 2.45"}, "loewdin_charges_e": {"Ge11": -0.05, "Ge15": -0.05, "mean of all atoms": 0.04}, "moments_muB": {"cell": 0.0, "Ge15": -0.51, "Ge11": 0.51}, "gap_eV": {"r²SCAN+rVV10": 1.06, "HSE06-D3(BJ)": 1.41}, "band_edges_from_the_vacuum_eV": {"r²SCAN+rVV10": {"highest_filled": -5.12, "lowest_empty": -4.06}, "HSE06-D3(BJ)": {"highest_filled": -5.27, "lowest_empty": -3.87}}, "dipole_e_Å": 0.19}, {"state": "the arriving gas", "is": "a molecule of BCl₃", "lengths_Å": {"B159–Cl160": 1.74}, "bonded_neighbours_Å": {"B159": "Cl160 1.74, Cl161 1.74, Cl162 1.74", "Cl160": "B159 1.74"}, "loewdin_charges_e": {"B159": 0.2, "Cl160": 0.01, "mean of all atoms": 0.06}, "homo_lumo_gap_eV": {"r²SCAN+rVV10": 5.6, "HSE06-D3(BJ)": 6.52}}, {"state": "the path's start", "is": "no minimum, but the point from which DFT's free relaxation began, as the potential's search placed it", "energy_eV": -0.18, "lengths_Å": {"B159–Ge15": 4.5, "Cl160–Ge11": 4.11, "B159–Cl160": 1.74}}, {"state": "the path's end", "is": "a minimum", "energy_eV": -1.82, "lengths_Å": {"B159–Ge15": 2.05, "Cl160–Ge11": 2.2, "B159–Cl160": 3.72}, "stiff_vibrations_per_cm": [2170, 2172], "bonded_neighbours_Å": {"Ge11": "Cl160 2.20, Si27 2.39, Si23 2.39, Si12 2.45", "Ge15": "B159 2.05, Si27 2.40, Si31 2.41, Si16 2.44", "B159": "Cl161 1.74, Cl162 1.74, Ge15 2.05", "Cl160": "Ge11 2.20"}, "loewdin_charges_e": {"Ge11": 0.25, "Ge15": 0.03, "B159": 0.03, "Cl160": -0.28, "mean of all atoms": 0.04}, "gap_eV": {"r²SCAN+rVV10": 1.98, "HSE06-D3(BJ)": 2.44}, "dipole_e_Å": -0.07}]}, "structures": {"about": "Positions in Å of the reacting groups and the atoms that hold them, with the vacuum along +z. The slab is periodic in its plane, so two bonded atoms may be printed a cell apart. The minima and saddles are r²SCAN+rVV10's.", "the path's start": "Ge11 8.41 7.67 15.00; Si12 10.86 7.68 15.00; Ge15 8.40 11.55 15.03; Si16 10.86 11.54 15.00; Si23 7.78 5.73 13.75; Si27 7.75 9.62 13.79; Si31 7.79 13.48 13.76; B159 7.40 10.70 19.34; Cl160 8.42 9.44 18.71; Cl161 8.09 11.96 20.32; Cl162 5.69 10.70 18.99", "the path's end": "Ge11 8.43 7.69 14.95; Si12 10.88 7.69 14.99; Ge15 8.46 11.54 15.07; Si16 10.90 11.53 14.97; Si23 7.78 5.72 13.76; Si27 7.79 9.65 13.75; Si31 7.80 13.46 13.78; B159 7.78 11.49 17.00; Cl160 7.63 7.77 17.00; Cl161 8.89 11.52 18.34; Cl162 6.07 11.48 17.31"}, "run_times": ["relaxations with the learned potential PET-MAD and D3(BJ) (158 atoms): 22 s on 8 vCPUs (Intel Xeon).", "r²SCAN+rVV10 relaxation in our DFT code, with the learned potential PET-MAD choosing the steps, 5 runs (158 to 162 atoms): 63 to 834 s each on 16 vCPUs (AMD EPYC).", "r²SCAN+rVV10 single point in our DFT code, with a search for lower electronic states, 7 runs (158 to 162 atoms): 145 to 289 s each on 16 vCPUs (AMD EPYC).", "search for the step's paths with the learned potential PET-MAD and D3(BJ) (162 atoms): 893 s on 16 vCPUs (Intel Xeon).", "r²SCAN+rVV10 relaxation of a molecule in our DFT code, with the learned potential PET-MAD choosing the steps (4 atoms): 14 s on 8 vCPUs (AMD EPYC).", "r²SCAN+rVV10 single point of a molecule in our DFT code, with a search for lower electronic states (4 atoms): 15 s on 8 vCPUs (AMD EPYC).", "r²SCAN+rVV10 search for saddles and their ends in our DFT code, with the learned potential PET-MAD choosing the steps (162 atoms): 1,339 s on 16 vCPUs (AMD EPYC).", "rev-vdW-DF2 single point of a molecule in our DFT code, with a search for lower electronic states (4 atoms): 17 s on 8 vCPUs (AMD EPYC).", "RPBE single point of a molecule in our DFT code, with a search for lower electronic states (4 atoms): 9 s on 8 vCPUs (AMD EPYC).", "HSE06-D3(BJ) single point of a molecule in our DFT code, with a search for lower electronic states (4 atoms): 21 s on 8 vCPUs (AMD EPYC).", "rev-vdW-DF2 single point in our DFT code, with a search for lower electronic states, 2 runs (158 to 162 atoms): 113 to 190 s each on 16 vCPUs (AMD EPYC).", "RPBE single point in our DFT code, with a search for lower electronic states, 2 runs (158 to 162 atoms): 75 to 163 s each on 16 vCPUs (AMD EPYC).", "HSE06-D3(BJ) single point in our DFT code, with a search for lower electronic states, 2 runs (158 to 162 atoms): 21 to 24 s each on one H200.", "r²SCAN+rVV10 force constants by finite differences in our DFT code, 2 runs (158 to 162 atoms): 1,584 to 3,189 s each on 16 vCPUs (AMD EPYC).", "r²SCAN+rVV10 force constants by finite differences in our DFT code (4 atoms): 60 s on 8 vCPUs (AMD EPYC)."]}